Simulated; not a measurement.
{"formula": "FeNi6Cu", "space_group": "P-6m2", "property": "magnetocrystalline anisotropy and orbital moments", "method": {"name": "r²SCAN with spin–orbit coupling, in the projected form, by second variation, summed by tetrahedra", "program": "dft", "known_error": "On 20 ferromagnetic metals in our tests, given their measured structures and orders, it had the measured easy direction for 16 and the anisotropy constant within a factor of two for 10, but another order can reverse its sign. r²SCAN has no unique form for spins that can tilt. On 60 random magnets with small cells, in the DFT code but with smearing, older PAW data and coarser k-meshes, the spin–orbit part in its multicollinear form, which we trust less, differed from the projected form's by a median of 21%, and had the other sign for 6. In the projected form, second variation came within 10% of self-consistent runs for 56 of the 58 of those that had both."}, "notes": ["The anisotropy field is 2K/M, the magnetic hardness is √(K/μ₀M²), and the bound on the energy product is for a coercivity as large as that field.", "The anisotropy is for 0 K, and includes the dipolar energy. We haven't tested the orbital moments against measurements.", "An element's sites are numbered as they come in the structure.", "The remaining notes are on the crystal's structure and ground state.", "r²SCAN puts the magnetic metals Cr, Fe and Co too low in energy beside many of their compounds, so one that has been made can seem unstable, most of all where that element is among its competing phases.", "r²SCAN can give a metal moments that are too large, or that the real one lacks, and can choose the wrong order."], "caution": "The crystal's structure or ground state is in some doubt; see the notes after the results.", "structure": {"cell": {"a": 4.973, "c": 4.034}, "sites": [["Fe", "1a", 0, 0, 0], ["Ni", "3j", 0.5004, 0.4996, 0], ["Ni", "3k", 0.831, 0.169, 0.5], ["Cu", "1d", "1/3", "2/3", 0.5]], "relaxed_in": "r²SCAN", "starting_structure": "a calculated one from the Alexandria database"}, "values": {"anisotropy_constant_MJ_per_m3": 0.36, "anisotropy_energy_meV_per_magnetic_atom": 0.028, "easy_axis": "c", "direction_is_clear_of_the_k_point_error": true, "anisotropy_field_T": 0.95, "magnetic_hardness_parameter": 0.7, "bound_on_the_energy_product_kJ_per_m3": 183, "spin_magnetisation_T": 0.96, "orbital_moments_μB": {"spins along c": {"Fe": 0.054, "Ni1": 0.047, "Ni2": 0.043}, "spins along a": {"Fe": 0.052, "Ni1": 0.042, "Ni2": 0.047}}}, "ground_state": {"method": "r²SCAN", "program": "dft", "energy_above_hull_meV_per_atom": 54, "magnetic_order": "ferromagnetic"}, "notes_on_the_results": {"notes": ["Spin–orbit coupling is added to the collinear state by second variation. In r²SCAN the spin moments within atomic spheres are Fe 3.16, Ni1 0.75, Ni2 0.75 μB. The magnetic atoms are taken to be those of Fe, Ni1 and Ni2.", "The easy axis is c. Spins at right angles to it, along a, cost 0.0280 meV per magnetic atom more, so K = 0.364 MJ/m³, to within about 0.051 from the k-points and how they are summed.", "In meV per magnetic atom, the energy along a less that along c is made of +0.0286 from spin–orbit coupling in second variation with smearing, −0.0011 from removing the smearing and +0.0005 from the dipolar fields between the atoms (without a sample's shape). Half the change in each element's spin–orbit energy is Fe +0.0055, Ni +0.0218, Cu +0.0014. That splits what two elements cause together equally between them, and would add up to the first part if second order were exact.", "Orbital moments are means over a site's atoms, projected on orthogonalised (Löwdin) atomic orbitals, in second variation, and positive where parallel to the atom's spin.", "The dipolar part is summed over the spin density of the run without spin–orbit coupling. It leaves out each atom's field on itself, taking an atom to be all the points that lie nearest to it.", "In its projected form, r²SCAN sees the spin density only along the direction that is being tested, so a tilt of the spins away from that direction has no exchange field.", "The finest k-mesh has 4,608 points. The directions' energies are summed on it by tetrahedra, which have no smearing but converge more slowly with the k-mesh. The density, the spin and orbital moments and the elements' shares have a Gaussian smearing of 0.1 eV. The PAW data and the cutoff, of 561 eV, are the defaults of the DFT code.", "The remaining notes are on the crystal's structure and ground state.", "Another structure of this formula, one from Alexandria in space group P4/mmm, lies 30 meV per atom below the crystal."]}, "run_times": {"this_property": ["r²SCAN single point (8 atoms, 576 k-points, spin-polarised): 18 s on 4 vCPUs (Intel Xeon).", "NumPy and SciPy, dipolar sum over the spin density: 2 s on 4 vCPUs (Intel Xeon).", "r²SCAN single point with force-theorem magnetic anisotropy, continued from the converged state (8 atoms, 576 k-points, 4,608-point k-mesh for the non-self-consistent bands, spin-polarised): 2.6 min on 4 vCPUs (Intel Xeon).", "Together these used 12 vCPU-minutes."]}}